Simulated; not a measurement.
{"formula": "Ti2Ag", "space_group": "I4/mmm", "property": "relaxed structure and ground state", "method": {"name": "revPBE+D3", "program": "dft", "in_general": "The crystal is relaxed with density functional theory in a plane-wave PAW code, using revPBE+D3, with spin. That is revPBE, a GGA functional, with the D3(BJ) correction for dispersion forces. DFT starts from a learned potential's guess (PET-MAD or PET-OMat) where that lies near the starting structure, and from the starting structure too where the guess goes far. A few collinear magnetic orders are tried wherever a moment survives, and the relaxation keeps the starting symmetry unless such an order lowers it. All this is at 0 K, for perfectly ordered crystals, without zero-point energy, spin–orbit coupling or a Hubbard U."}, "structure": {"cell": {"a": 2.854, "c": 11.857}, "sites": [["Ti", "4e", 0, 0, 0.3283], ["Ag", "2a", 0, 0, 0]], "relaxed_in": "revPBE+D3", "starting_structure": "a calculated one from the Materials Project", "before_relaxation": {"space_group": "I4/mmm", "cell": {"a": 2.945, "c": 11.824}, "sites": [["Ti", "4e", 0, 0, 0.3285], ["Ag", "2a", 0, 0, 0]]}}, "values": {"volume_Å3_per_atom": 16.1, "density_g_per_cm3": 7.0, "formation_energy_eV_per_atom": -0.059, "band_gap_eV": 0.0, "magnetic_order": "none"}, "notes_on_the_results": {"notes": ["Relaxed Ti₂Ag: space group I4/mmm, 3 atoms in the primitive cell, 16.10 Å³ per atom, 7.00 g/cm³", "Neighbours: Ti has 8 Ti (4 at 2.74 and 4 at 2.85 Å) and 4 Ag at 2.87 Å [cuboctahedron]. Ag has 4 Ag at 2.85 Å and 8 Ti at 2.87 Å [cuboctahedron].", "Formation energy: −0.059 eV per atom, from ω-Ti (space group P6/mmm; revPBE+D3 puts this form 19 meV per atom lower than hcp Ti) and fcc Ag (space group Fm-3m).", "Magnetism: no moments. No lower state came from starting with parallel spins.", "Band gap (revPBE+D3): none, so it is a metal. The density of states at the Fermi level, averaged over about 0.1 eV, is 0.72 per eV per atom."]}, "run_times": {"this_calculation": ["revPBE+D3 single point, 4 runs (3 atoms): from 4 s (243 k-points, spin-polarised) to 6 s (675 k-points, spin-polarised, light settings) on 4 vCPUs, summing to 21 s.", "revPBE+D3 relaxation, 2 runs (3 atoms): 6 s (800 k-points, 7 steps) and 18 s (4,608 k-points, 5 steps) on 4 vCPUs.", "revPBE+D3 single point with band energies (3 atoms, 1,125 k-points, bands at 351 k-points): 8 s on 4 vCPUs (Intel Xeon).", "s-dftd3, D3 dispersion energies at several volumes (3 atoms): 2 s on 4 vCPUs (Intel Xeon).", "Together these used 3.7 vCPU-minutes."]}}